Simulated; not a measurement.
{"subject": "3C-SiC with Ga on 3.12% of the Si sites (1.5×10²¹ cm⁻³)", "series": ["Dopants on 3.12% of the Si sites of 3C-SiC (1.5×10²¹ cm⁻³)", "Ga on Si in 3C-SiC"], "host": {"name": "3C-SiC", "space_group": "F-43m", "conventional_vectors_ang": {"a": [4.357, 0.0, 0.0], "b": [0.0, 0.0, 4.357], "c": [0.0, -4.357, 0.0]}, "about": "Its lattice was relaxed beforehand in our DFT code, with r²SCAN.", "conduction_edge_at": "X", "valence_edge_at": "Γ"}, "cell": {"about": "One neutral dopant in a periodic cell with the undoped lattice, so the dopants form an ordered array, all of them substitutional, with no pairs, clusters or compensating defects. It doesn't show whether so much can be dissolved, or how much of it would be active in a real sample. In particular, one neutral dopant can't form a negative DX centre by taking another's electron.", "formula": "Si31C32Ga", "nearest_dopants_apart_ang": 8.7, "vectors_ang": [[8.713, 0.0, 0.0], [0.0, 8.713, 0.0], [0.0, 0.0, 8.713]]}, "structure": {"method": "r²SCAN in VASP 6.6.1 (our patched build), on a k-mesh of 3×3×3, through Γ, with our own optimiser. PBEsol first relaxed 6 starts with no symmetry in a cell of 64 atoms: the dopant on its site, with its neighbours moved out or in, with a bond broken in either of two ways, and shaken. r²SCAN then relaxed the lowest few there, each with the symmetry that it nearly had, and the best once more with no symmetry and a bond stretched. A form with less symmetry is taken only if it's lower by about 0.03 eV. In r²SCAN, a dopant whose valence differs from the replaced atom's began with a moment, and unless one is given lost it, or was lower without it. A hybrid's own relaxation, which wasn't run, might trap a carrier that this leaves free.", "site": "Si site, beside 4 C", "point_group": "-43m", "keeps_the_site's_symmetry": true, "dopant's_move_ang": 0.0, "bonds_ang": ["C 1.996", "C 1.996", "C 1.996", "C 1.996"], "the_replaced_atom's_bonds_ang": ["C 1.887", "C 1.887", "C 1.887", "C 1.887"], "atoms_near_the_dopant_ang": ["Ga 0.000 0.000 0.000", "C 1.153 -1.153 -1.153", "C 1.153 1.153 1.153", "C -1.153 -1.153 1.153", "C -1.153 1.153 -1.153", "Si 0.009 2.182 2.182", "Si -0.009 2.182 -2.182", "Si -0.009 -2.182 2.182", "Si 0.009 -2.182 -2.182", "Si 2.182 0.009 2.182", "Si 2.182 -0.009 -2.182", "Si 2.182 2.182 0.009", "Si 2.182 -2.182 -0.009", "Si -2.182 -0.009 2.182", "Si -2.182 0.009 -2.182", "Si -2.182 2.182 -0.009", "Si -2.182 -2.182 0.009", "C 1.089 -1.089 3.267", "C 1.089 1.089 -3.267", "C 1.089 3.267 -1.089", "C 1.089 -3.267 1.089", "C 3.267 -1.089 1.089", "C 3.267 1.089 -1.089", "C -3.267 -1.089 -1.089", "C -3.267 1.089 1.089", "C -1.089 -1.089 -3.267", "C -1.089 1.089 3.267", "C -1.089 3.267 1.089", "C -1.089 -3.267 -1.089"]}, "lattice_strain": {"method": "r²SCAN in VASP 6.6.1 (our patched build): the doped cell's stress, less the undoped cell's and corrected for the plane waves' cutoff and the forces left on its atoms, over the host's stiffness. This is the strain that would free the cell, to first order, averaged over the dopant's orientations. It includes the free carriers' own effect. The bands below are at the undoped lattice, and the gap's further change is the undoped host's under this strain, in r²SCAN.", "known_error": "Against measured lattices, for 17 dopants in Si, Ge, diamond, GaAs, GaSb and two oxides, the median error in the strain over the dopants' density was 0.25 Å³, or 9%, with every sign right, which passed our check. In those oxides, Nb's in SrTiO₃ was 1% too large, and Sn's in In₂O₃ 37% too small. It has no layered host.", "mean_linear_strain_percent": 0.214, "linear_strain_over_the_dopants'_density_ang3": 1.42, "gap's_further_change_eV": 0.004}, "bands": {"method": "Each method is a self-consistent run in VASP 6.6.1 (our patched build) on the structure above, with a Gaussian smearing of 0.08 eV and no spin–orbit coupling. Our own script unfolds its orbitals by projecting them on the host's Bloch states. A doped cell's band edge is where most of the weight of the host's edge state has gone, so the dopant's own states may lie in the gap beyond it. Where the dopant splits degenerate states, an edge or valley is the mean of those that fold onto one k-point of the cell. Changes are from the same cell with no dopant, and an edge's own shift is against the mean potential at the cores of the host's atoms beyond the dopant's neighbours. A share on an atom is that of the weight within all the atoms' spheres. Carriers count as free where over half of their orbital (or 35%, if that gives a whole number of them) lies on the host's few states nearest the edge, or nearly all on its nearest dozen, and the edge itself holds some. Two filled orbitals that share one such state evenly count as one. The plane waves reach 430 eV, with the PAW files C_GW, Ga_d_GW and Si_GW. The undoped host's Fermi surface for that many carriers comes from fine k-meshes of its primitive cell, in the same method, at 0 K, and gives the rigid bands' values. The unfolded band's shift and slope at 4 pairs of k-points then give the values with the dopant, and those with the same carriers in a uniform background in its place. Those points lie away from the array's Bragg planes, on HSE06's surface for the nearest of 0.5, 1, 2 or 3 carriers in the cell. An ordered array also slows an orbital just by mixing in the host's states that it folds nearby, as a random alloy wouldn't. So the slope is divided by that which the same mixture of up to 14 of the nearest would have in the rigid bands. The Fermi level and the edges keep the array's repulsion between those states, except among nearly level ones, whose mean is taken. The optical mass is ne²/ε₀ωp², with ωp unscreened, so a measured plasma edge lies lower by about √ε∞. It has no enhancement by phonons. None of these functionals has the carriers' dynamical screening, which narrows a real doped crystal's gap, and only the hybrid has part of their exchange. The array folds host states near the valence edge onto each other, and the dopant's self-consistent potential mixes them. The scattering potential is the root-mean-square matrix element between those that first become nearly level, about 0.16 eV from the edge and 0.72 Å⁻¹ apart, times the cell's volume. Where a second band is nearly level at the same wavevector, the mean includes the element with it too, which may be zero by symmetry. In the Born approximation the rate of scattering between them goes as its square. It isn't a mobility, and says nothing of scattering between other states. It's left out where the dopant mixes them strongly with further levels.", "known_error": "The masses missed our check against measured plasma energies: for 10 pairs of host and dopant, HSE06's median error was 32%, and the meta-GGAs' 19 to 34%. In HSE06, Mo in In₂O₃ got no mass, and counts as a miss. P in Ge was within 1%, Sn in In₂O₃ about 10% too light, C in GaAs 45% too heavy, and Nb in SrTiO₃ 65% too light. Two labs' masses for Al in ZnO themselves differ by a factor of 1.8. The rise of the absorption edge, or of the Fermi level over the valence edge, missed our check: for 10 donors in oxides and GaN, HSE06's was always above the measured one, by a median of 0.24 eV, or 82%, and the meta-GGAs' by 0.23 to 0.29 eV. It had the right order in 39 of the 41 pairs of one lab's samples that differ by over 0.05 eV. The gap's narrowing by carriers missed our check: for Si in β-Ga₂O₃ and Zn in GaAs, HSE06 gave only about 12% of that inferred from measurements, and the meta-GGAs about 5%. In our tests on F in ZnO and Al in Si, a cutoff of 620 eV with finer grids moved the meta-GGAs' change of gap, Fermi level and mass by at most 1%. For Al in 54 atoms of Si, a finer k-mesh moved HSE06's by 3%, 1% and under 1%. The array's shape matters. For 147 dopants in two shapes of cell, scaled to one concentration, r²SCAN's change of gap differed by a median of 0.012 eV (28% of it), and for one in ten by over 0.04 eV, or more than its own size. Between two shapes of cell, for 120 donors and acceptors in r²SCAN, the dopant's effect on the Fermi level differed by a median of 0.006 eV (2% of its depth), and for one in ten by over 0.04 eV (9%). Its effect on the mass differed by under 4% of the mass for nine in ten.", "HSE06, a screened hybrid": {"k_mesh": "2×2×2, shifted off Γ", "spin": "It was run without spin.", "outcome": "Each dopant gives 1 free hole to the host's valence band, or 1.5×10²¹ cm⁻³.", "undoped_gap_eV": 2.223, "gap_change_eV": -0.066, "conduction_edge": {"shift_eV": 0.106, "weight_kept_percent": 98, "on_the_dopant_percent": 2.1}, "valence_edge": {"shift_eV": 0.172, "weight_kept_percent": 88, "on_the_dopant_percent": 4.6, "split_between": [{"shift_eV": -0.614, "weight_percent": 10}, {"shift_eV": 0.172, "weight_percent": 88}]}, "free_holes": {"with_the_dopant": {"fermi_level_below_the_valence_edge_eV": 0.146, "fermi_level_below_the_conduction_edge_eV": 2.303, "optical_mass_in_electron_masses": 0.699, "unscreened_plasma_energy_eV": 1.73}, "undoped_in_a_uniform_background": {"gap_change_eV": -0.004, "fermi_level_below_the_valence_edge_eV": 0.173, "optical_mass_in_electron_masses": 0.672, "unscreened_plasma_energy_eV": 1.76}, "undoped_with_rigid_bands": {"fermi_level_below_the_valence_edge_eV": 0.164, "optical_mass_in_electron_masses": 0.679, "unscreened_plasma_energy_eV": 1.75, "states_at_the_fermi_level_per_eV_cm3": 1.3e+22}}, "band_at_the_fermi_surface": {"slope_over_the_undoped_band's": 0.97, "at_each_pair_of_k_points": [0.97, 0.99, 0.98, 0.96], "with_only_the_seven_nearest_put_down_to_the_array": 0.91, "with_the_array's_own_slowing": 0.87, "weight_kept_percent": 78, "on_the_dopant_percent": 5.8, "mostly_in_its_shell": "p", "on_the_replaced_atom_when_undoped_percent": 0.9}, "scattering_potential_for_holes_eV_ang3": 46.0}, "r²SCAN, a meta-GGA": {"k_mesh": "6×6×6, shifted off Γ", "spin": "It was started with a moment, and lost it.", "outcome": "Each dopant gives 1 free hole to the host's valence band, or 1.5×10²¹ cm⁻³.", "undoped_gap_eV": 1.72, "gap_change_eV": -0.025, "conduction_edge": {"shift_eV": 0.109, "weight_kept_percent": 98, "on_the_dopant_percent": 2.1}, "valence_edge": {"shift_eV": 0.134, "weight_kept_percent": 88, "on_the_dopant_percent": 4.6, "split_between": [{"shift_eV": -0.588, "weight_percent": 10}, {"shift_eV": 0.134, "weight_percent": 88}]}, "free_holes": {"with_the_dopant": {"fermi_level_below_the_valence_edge_eV": 0.136, "fermi_level_below_the_conduction_edge_eV": 1.831, "optical_mass_in_electron_masses": 0.735, "unscreened_plasma_energy_eV": 1.68}, "undoped_in_a_uniform_background": {"gap_change_eV": 0.039, "fermi_level_below_the_valence_edge_eV": 0.158, "optical_mass_in_electron_masses": 0.706, "unscreened_plasma_energy_eV": 1.72}, "undoped_with_rigid_bands": {"fermi_level_below_the_valence_edge_eV": 0.159, "optical_mass_in_electron_masses": 0.703, "unscreened_plasma_energy_eV": 1.72, "states_at_the_fermi_level_per_eV_cm3": 1.3e+22}, "rigid_bands'_change_with_spin_orbit_coupling": {"fermi_level's_depth_eV": 0.005, "optical_mass_percent": 0}}, "band_at_the_fermi_surface": {"slope_over_the_undoped_band's": 0.96, "at_each_pair_of_k_points": [0.95, 0.97, 0.96, 0.94], "with_only_the_seven_nearest_put_down_to_the_array": 0.9, "with_the_array's_own_slowing": 0.86, "weight_kept_percent": 78, "on_the_dopant_percent": 5.8, "mostly_in_its_shell": "p", "on_the_replaced_atom_when_undoped_percent": 0.8}, "scattering_potential_for_holes_eV_ang3": 42.0}, "TASK, a meta-GGA made for band gaps": {"k_mesh": "6×6×6, shifted off Γ", "spin": "It was started with a moment, and lost it.", "outcome": "Each dopant gives 1 free hole to the host's valence band, or 1.5×10²¹ cm⁻³.", "undoped_gap_eV": 1.99, "gap_change_eV": -0.022, "conduction_edge": {"shift_eV": 0.115, "weight_kept_percent": 98, "on_the_dopant_percent": 2.2}, "valence_edge": {"shift_eV": 0.137, "weight_kept_percent": 89, "on_the_dopant_percent": 4.3, "split_between": [{"shift_eV": -0.632, "weight_percent": 9}, {"shift_eV": 0.139, "weight_percent": 89}]}, "free_holes": {"with_the_dopant": {"fermi_level_below_the_valence_edge_eV": 0.142, "fermi_level_below_the_conduction_edge_eV": 2.11, "optical_mass_in_electron_masses": 0.698, "unscreened_plasma_energy_eV": 1.73}, "undoped_in_a_uniform_background": {"gap_change_eV": 0.041, "fermi_level_below_the_valence_edge_eV": 0.165, "optical_mass_in_electron_masses": 0.671, "unscreened_plasma_energy_eV": 1.76}, "undoped_with_rigid_bands": {"fermi_level_below_the_valence_edge_eV": 0.166, "optical_mass_in_electron_masses": 0.668, "unscreened_plasma_energy_eV": 1.77, "states_at_the_fermi_level_per_eV_cm3": 1.3e+22}}, "band_at_the_fermi_surface": {"slope_over_the_undoped_band's": 0.96, "at_each_pair_of_k_points": [0.95, 0.97, 0.96, 0.95], "with_only_the_seven_nearest_put_down_to_the_array": 0.9, "with_the_array's_own_slowing": 0.87, "weight_kept_percent": 80, "on_the_dopant_percent": 5.5, "mostly_in_its_shell": "p", "on_the_replaced_atom_when_undoped_percent": 0.8}, "scattering_potential_for_holes_eV_ang3": 43.0}, "LAK, a meta-GGA made for gaps and bonding": {"k_mesh": "6×6×6, shifted off Γ", "spin": "It was started with a moment, and lost it.", "outcome": "Each dopant gives 1 free hole to the host's valence band, or 1.5×10²¹ cm⁻³.", "undoped_gap_eV": 2.134, "gap_change_eV": -0.041, "conduction_edge": {"shift_eV": 0.105, "weight_kept_percent": 98, "on_the_dopant_percent": 2.1}, "valence_edge": {"shift_eV": 0.147, "weight_kept_percent": 87, "on_the_dopant_percent": 4.9, "split_between": [{"shift_eV": -0.574, "weight_percent": 11}, {"shift_eV": 0.147, "weight_percent": 87}]}, "free_holes": {"with_the_dopant": {"fermi_level_below_the_valence_edge_eV": 0.136, "fermi_level_below_the_conduction_edge_eV": 2.228, "optical_mass_in_electron_masses": 0.74, "unscreened_plasma_energy_eV": 1.68}, "undoped_in_a_uniform_background": {"gap_change_eV": 0.041, "fermi_level_below_the_valence_edge_eV": 0.162, "optical_mass_in_electron_masses": 0.705, "unscreened_plasma_energy_eV": 1.72}, "undoped_with_rigid_bands": {"fermi_level_below_the_valence_edge_eV": 0.163, "optical_mass_in_electron_masses": 0.702, "unscreened_plasma_energy_eV": 1.72, "states_at_the_fermi_level_per_eV_cm3": 1.3e+22}}, "band_at_the_fermi_surface": {"slope_over_the_undoped_band's": 0.95, "at_each_pair_of_k_points": [0.94, 0.96, 0.96, 0.93], "with_only_the_seven_nearest_put_down_to_the_array": 0.88, "with_the_array's_own_slowing": 0.84, "weight_kept_percent": 76, "on_the_dopant_percent": 6.2, "mostly_in_its_shell": "p", "on_the_replaced_atom_when_undoped_percent": 0.9}, "scattering_potential_for_holes_eV_ang3": 45.0}, "agreement": "The methods agree on the number of free carriers. At the undoped lattice the gap narrows in HSE06, r²SCAN, TASK and LAK. Against the rigid bands', the optical mass changes by no more than 8% in HSE06, r²SCAN, TASK and LAK."}, "run_times": ["PBEsol relaxation of a doped cell in VASP, 6 runs (64 atoms): 160 to 237 s each on 8 vCPUs (AMD EPYC, Intel Xeon).", "r²SCAN relaxation of a doped cell in VASP, 2 runs (64 atoms): 280 to 606 s each on 16 vCPUs (AMD EPYC, Intel Xeon).", "r²SCAN relaxation of a doped cell in VASP (64 atoms): 1,460 s on 32 vCPUs (AMD EPYC).", "r²SCAN bands of the doped cell in VASP (64 atoms): 738 s on 16 vCPUs (Intel Xeon).", "r²SCAN stress of the doped cell in VASP (64 atoms): 744 s on 16 vCPUs (AMD EPYC).", "r²SCAN stress of the undoped cell in VASP (64 atoms): 583 s on 8 vCPUs (AMD EPYC).", "r²SCAN bands of the doped cell in VASP (64 atoms): 557 s on 32 vCPUs (AMD EPYC).", "r²SCAN bands of the undoped cell in VASP (64 atoms): 522 s on 16 vCPUs (AMD EPYC).", "r²SCAN bands of the undoped cell with carriers in a uniform background in VASP (64 atoms): 533 s on 16 vCPUs (AMD EPYC).", "TASK bands of the doped cell in VASP (64 atoms): 415 s on 32 vCPUs (Intel Xeon).", "TASK bands of the undoped cell in VASP (64 atoms): 516 s on 16 vCPUs (AMD EPYC).", "TASK bands of the undoped cell with carriers in a uniform background in VASP (64 atoms): 526 s on 16 vCPUs (AMD EPYC).", "LAK bands of the doped cell in VASP (64 atoms): 1,095 s on 32 vCPUs (AMD EPYC).", "LAK bands of the undoped cell in VASP (64 atoms): 555 s on 16 vCPUs (AMD EPYC).", "LAK bands of the undoped cell with carriers in a uniform background in VASP (64 atoms): 528 s on 16 vCPUs (AMD EPYC).", "HSE06 bands of the doped cell in VASP (64 atoms): 1,004 s on 32 vCPUs (Intel Xeon).", "HSE06 bands of the undoped cell in VASP (64 atoms): 884 s on 32 vCPUs (AMD EPYC).", "HSE06 bands of the undoped cell with carriers in a uniform background in VASP (64 atoms): 770 s on 32 vCPUs (AMD EPYC)."]}